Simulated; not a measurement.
{"formula": "Y2TeO6", "space_group": "P2_12_12_1", "property": "Seebeck coefficient against doping and temperature", "of": {"carriers": "electrons"}, "method": {"name": "Boltzmann equation at a constant relaxation time, on HSE06's bands with spin–orbit coupling, as our own script fitted them to its levels and r²SCAN's", "program": "The DFT code and BoltzTraP2 26.3.1", "known_error": "In our only tests with gaps over 1 eV in r²SCAN, on three oxides and TiCoSb, whose gaps reach 2.2 eV, it fell short of all 14 measured coefficients, typically by a third. Our checks add no k-points between the lines that a note describes, so a value can occasionally be off by several times what they show, above all where many bands cross near an edge, as in a supercell."}, "notes": ["Each mass is that of one parabolic band with as many electrons and the same conductivity or Seebeck coefficient.", "The values without an axis are for grains of all orientations side by side.", "While one sign of carrier conducts, the coefficient depends on how the relaxation time changes with energy, and not on its length. The second set of values has scattering in proportion to the density of states, which in doped crystals missed measurements by more, nearly always falling short, and sometimes had the wrong sign.", "The highest power factor is sought among the dopings of 10¹⁷ to 10²¹ per cm³ that give the coefficient the carriers' own sign, and leave the Fermi level within 0.5 eV of the gap.", "Doping only moves the Fermi level in the static crystal's bands, which is crude at 10²¹ per cm³. Phonon drag and polarons are left out, and whether the crystal can be so doped or so heated isn't calculated.", "The remaining notes are on the crystal's structure and ground state.", "The gap in r²SCAN is typically 20 to 30% too narrow, by our tests."], "caution": "The crystal's structure or ground state is in some doubt; see the notes after the results.", "values": {"net_doping_per_cm3": [1e+18, 1e+19, 1e+20, 1e+21], "seebeck_coefficient_microvolt_per_K": {"300 K": [-421, -230, -79, -12], "600 K": [-514, -318, -140, -25], "900 K": [-569, -372, -185, -41]}, "seebeck_coefficient_with_scattering_by_density_of_states_microvolt_per_K": {"300 K": [-373, -184, -44, 24], "600 K": [-458, -263, -90, 31], "900 K": [-509, -312, -126, 23]}, "seebeck_coefficient_by_axis_microvolt_per_K": {"a": {"300 K": [-422, -231, -81, -19], "600 K": [-517, -321, -144, -35], "900 K": [-573, -376, -190, -51]}, "b": {"300 K": [-421, -229, -77, -8], "600 K": [-513, -317, -140, -22], "900 K": [-568, -371, -185, -43]}, "c": {"300 K": [-420, -229, -78, null], "600 K": [-511, -315, -137, null], "900 K": [-564, -366, -179, null]}}, "conductivity_over_relaxation_time_1e18_per_ohm_m_s": {"300 K": [0.047, 0.46, 4.2, 23], "600 K": [0.043, 0.42, 3.9, 21], "900 K": [0.038, 0.38, 3.5, 19]}, "conductivity_over_relaxation_time_by_axis_1e18_per_ohm_m_s": {"a": {"300 K": [0.049, 0.49, 4.5, 28], "600 K": [0.045, 0.45, 4.2, 26], "900 K": [0.041, 0.41, 3.8, 22]}, "b": {"300 K": [0.047, 0.46, 4.2, 23], "600 K": [0.043, 0.42, 3.9, 21], "900 K": [0.037, 0.37, 3.4, 18]}, "c": {"300 K": [0.045, 0.44, 3.9, null], "600 K": [0.04, 0.4, 3.6, null], "900 K": [0.035, 0.35, 3.2, 15]}}, "fermi_level_above_the_conduction_band_bottom_eV": {"300 K": [-0.06, 0.01, 0.12, 0.46], "600 K": [-0.18, -0.06, 0.1, 0.43], "900 K": [-0.33, -0.14, 0.06, 0.4]}, "conductivity_mass_in_electron_masses": {"300 K": [0.6, 0.61, 0.67, 1.2], "600 K": [0.66, 0.67, 0.72, 1.3], "900 K": [0.75, 0.75, 0.81, 1.5]}, "seebeck_mass_in_electron_masses": {"300 K": [0.57, 0.57, 0.59, 0.39], "600 K": [0.59, 0.59, 0.6, 0.41], "900 K": [0.6, 0.6, 0.6, 0.46]}, "highest_power_factor_over_relaxation_time_1e10_W_per_m_K2_s": {"300 K": 3.0, "600 K": 7.7, "900 K": 12}, "doping_at_that_power_factor_per_cm3": {"300 K": 3e+19, "600 K": 1e+20, "900 K": 1e+20}, "seebeck_coefficient_at_that_power_factor_microvolt_per_K": {"300 K": -139, "600 K": -143, "900 K": -160}, "gap_of_these_bands_eV": 5.25}, "structure": {"cell": {"a": 5.264, "b": 9.074, "c": 9.944}, "sites": [["Y", "4a", 0.02, 0.1037, 0.4619], ["Y", "4a", 0.0381, 0.2173, 0.8649], ["Te", "4a", 0.0386, 0.4949, 0.352], ["O", "4a", 0.0858, 0.8452, 0.0289], ["O", "4a", 0.1676, 0.9482, 0.2985], ["O", "4a", 0.1824, 0.6402, 0.8214], ["O", "4a", 0.1874, 0.6402, 0.2386], ["O", "4a", 0.2321, 0.1139, 0.0701], ["O", "4a", 0.2428, 0.5853, 0.4944]], "relaxed_in": "r²SCAN", "starting_structure": "a measured one from the Crystallography Open Database"}, "ground_state": {"method": "r²SCAN", "program": "dft", "energy_above_hull_meV_per_atom": 0, "magnetic_order": "none"}, "notes_on_the_results": {"notes": ["The bands are r²SCAN's, corrected by a fit to HSE06's own levels at 36 k-points. Near the edges the fit misses a point that is left out of it by about 2 meV, on average.", "The bands have a gap of 5.25 eV, against a gap of 4.13 eV in r²SCAN with spin–orbit coupling.", "Within 0.3 eV of their bottom, the conduction bands have minima at Γ (one valley).", "The sums count the calculated bands' states within 1.2 eV of the band edges, with BoltzTraP2's limit on the Fermi function's argument (fd._FD_XMAX) set to 60. For the second set, our script finds the mean squared velocity at each energy in bins of 0.005 meV, on up to eight randomly shifted k-meshes.", "BoltzTraP2 interpolated the bands from 160 k-points that symmetry leaves distinct, and misses further points near the edges by about 1 meV. The crystal's lattice planes lie up to 9.9 Å apart, so each k-point near a band edge was put on a line of 12 across the zone, at right angles to those planes. As a check, the sums were repeated with lines of half as many, and with a Fourier series that is smoother from one line to the next, each time with other random shifts. That changes the given tables of Seebeck coefficients and conductivities by 5% or less, with a coefficient's size taken as at least 86 μV/K and at most 500. Any that it changes by over 5%, or doesn't give, is null, as is an axis's coefficient wherever its conductivity is. So is any mass or power factor that rests on one, or itself changes by over 10%, or whose best doping isn't settled.", "The remaining notes are on the crystal's structure and ground state.", "Learned potentials relaxed some other structures of this formula and put them higher, and DFT didn't calculate them, so one may still be lower."]}, "run_times": {"this_property": ["r²SCAN+SOC single point with band energies, 7 runs (36 atoms, 24 k-points): from 36 s (bands at 4 k-points) to 83 s (bands at 29 k-points) on 16 vCPUs (AMD EPYC), summing to 6.2 min.", "Gaussian-process model of a hybrid's correction to the bands, 3 runs: 1 to 2 s each on 4 vCPUs (Intel Xeon), summing to 5 s.", "HSE06+SOC single point with band energies, 5 runs (36 atoms, 8 k-points, bands at 6 k-points, light settings): 3.6 to 4.2 min each on 32 vCPUs (AMD EPYC), summing to 20 min.", "r²SCAN+SOC single point with band energies, 2 runs (36 atoms, 24 k-points, bands at 56 k-points): 5.3 to 9.1 min each on 16 vCPUs (Intel Xeon).", "BoltzTraP2, band interpolation and Boltzmann transport, 3 runs (36 atoms, 58 bands): from 37 s (93 irreducible k-points) to 43 s (160 irreducible k-points) on 4 vCPUs (AMD EPYC), summing to 2.0 min.", "BoltzTraP2, band interpolation and search for valleys (36 atoms, 58 bands, 54 irreducible k-points): 2 s on 4 vCPUs (AMD EPYC).", "Together these used 16 vCPU-hours."]}}